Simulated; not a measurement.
{"formula": "Ga6Al", "space_group": "P4/mmm", "property": "orbital make-up of the electronic states", "method": {"name": "r²SCAN, with Löwdin's projections of the states", "program": "our DFT code", "known_error": "In our tests on 61 crystals, our DFT code and VASP agreed within 0.05 eV on a centre and 1 point on a share nine times in ten, but another choice of orbitals often changes a share by 10 to 60% of itself, and typically moves a centre by 0.1 eV, or by 0.3 for an early metal's d and 0.7 for a metal's p."}, "notes": ["Our DFT code projects the states on free atoms' orbitals, made orthogonal by Löwdin's method, and our own script averages over energy, so counts and shares are approximate.", "A shell's centre is the mean energy of the middle 80% of its filled states, over all its element's atoms, and its marks are the means around their 10% and 90% points. Its count includes its share of the bonds, so a formally empty shell has one too.", "Energies are from the Fermi level, and states are counted down to −17 eV. A shell may have gaps between its marks, so its centre is a mean and needn't be a level. Weight in a distant band can pull a mark far out, and the centre too.", "Densities of states are of both spins, and are converged to about 5%, except beside narrow peaks and in dips. Those at the Fermi level are averaged over about 0.1 eV, so beside a steep edge they take in its tail.", "The rest of the states lies in shells that aren't named, such as most elements' outer s, or in no orbital, as between the atoms."], "structure": {"cell": {"a": 3.972, "c": 8.031}, "sites": [["Ga", "1a", 0, 0, 0], ["Ga", "1d", 0.5, 0.5, 0.5], ["Ga", "4i", 0, 0.5, 0.2346], ["Al", "1b", 0, 0, 0.5]], "relaxed_in": "r²SCAN", "starting_structure": "a calculated one from the Alexandria database"}, "values": {"filled_shells": {"Ga 4s": {"electrons_per_atom": 1.2, "centre_eV": -5.64, "lower_mark_eV": -10.3, "upper_mark_eV": -1.2}, "Ga 4p": {"electrons_per_atom": 1.9, "centre_eV": -4.31, "lower_mark_eV": -9.4, "upper_mark_eV": -0.7}, "Al 3p": {"electrons_per_atom": 1.8, "centre_eV": -4.91, "lower_mark_eV": -10.0, "upper_mark_eV": -0.9}}, "states_at_the_fermi_level_per_eV_per_atom": 0.36, "mean_states_per_eV_per_atom_in_ranges_from_the_fermi_level": {"−1.5 to 0 eV": 0.35, "−0.3 to 0 eV": 0.36, "0 to 0.3 eV": 0.36, "0 to 1.5 eV": 0.38}, "shares_at_the_fermi_level_percent": {"Ga 4p": 58, "Ga 4s": 27, "Al 3p": 7, "the rest": 8}, "states_at_the_fermi_level_per_eV_per_atom_of_its_element": {"Ga 4s": 0.11, "Ga 4p": 0.24, "Al 3p": 0.18}}, "ground_state": {"method": "r²SCAN", "program": "our DFT code", "energy_above_hull_meV_per_atom": 118, "magnetic_order": "none"}, "notes_on_the_results": {"notes": ["Within 1.5 eV of the Fermi level the density of states, per eV and atom and averaged over about 0.1 eV, is highest (0.42) at +1.45 eV. Within 1.5 eV of the Fermi level it is lowest (0.32) at −1.15 eV."]}, "run_times": {"this_property": ["Our DFT code, r²SCAN single point with density of states (7 atoms, 405 k-points, 2,312-point k-mesh for the density of states): 27 s on 4 vCPUs (AMD EPYC)."]}}